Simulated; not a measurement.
{"formula": "MnPt5Zn6", "space_group": "Cmmm", "property": "magnetic ground state among collinear orders", "method": {"name": "r²SCAN", "program": "dft", "known_error": "On metals of V to Ni other than oxides and halides in our tests, it told rightly whether a magnet has a net moment or is an antiferromagnet in 82 of 96, made strong magnets' net moments 14% too large on average, and gave moments to 13 of 22 that have no magnetic order. Its competing phases and elements may have used any of our builds. Put on one zero, their energies agreed within 0.13 meV per atom in nine of ten, but about one magnetic run in fifty ended in another state."}, "notes": ["The moments are spins alone, and a site's is that within a sphere whose radius is about 0.4 of its atom's shortest bond.", "A label such as Pt2 counts that element's sites, in the structure's order.", "The values with spin–orbit coupling rest on a further run, with no atom moved and the spins started along c. All the others leave it out.", "Plain r²SCAN's moments in the antiferromagnetic metals that we tested were about right where the measured ones are large, but 1 to 2 μB too high where those are about 2 μB or less. Plain r²SCAN also gives moments, small or large, to many metals that have no magnetic order."], "caution": "Some of these results are doubtful; see the notes after them.", "values": {"magnetic_order": "antiferromagnetic", "kind_of_order_is_decided_in_this_method": true, "net_moment_μB_per_formula_unit": 0.0, "site_moments_μB": {"Mn": [3.91, -3.91], "Pt2": [0.06, -0.06]}, "with_spin_orbit": {"sizes_of_spin_moments_μB": {"Mn": 3.9}}, "without_it_on_the_same_k_points": {"sizes_of_spin_moments_μB": {"Mn": 3.9}}, "list_of_orders": [{"order": "the ground state's order (spins opposed in none of the Mn–Mn pairs at 3.97 Å, all at 6.34 Å and none at 7.12 Å)", "energy_meV_per_magnetic_atom": -26}, {"order": "parallel spins", "energy_meV_per_magnetic_atom": 0}, {"order": "spins opposed in none of the Mn–Mn pairs at 3.97 Å, all at 6.34 Å and all at 7.12 Å", "energy_meV_per_magnetic_atom": 2.9}, {"order": "spins opposed in none of the Mn–Mn pairs at 3.97 Å, none at 6.34 Å and all at 7.12 Å", "energy_meV_per_magnetic_atom": 57}, {"order": "spins opposed in all of the Mn–Mn pairs at 3.97 Å, half at 6.34 Å and none at 7.12 Å", "energy_meV_per_magnetic_atom": 79}]}, "structure": {"cell": {"a": 3.976, "b": 12.054, "c": 7.113}, "sites": [["Mn", "2a", 0, 0, 0], ["Pt", "2d", 0, 0, 0.5], ["Pt", "4i", 0, 0.342, 0], ["Pt", "4j", 0, 0.3328, 0.5], ["Zn", "4l", 0, 0.5, 0.2585], ["Zn", "8n", 0, 0.1701, 0.2511]], "relaxed_in": "r²SCAN", "starting_structure": "a calculated one from the Alexandria database"}, "ground_state": {"method": "r²SCAN", "program": "dft", "energy_above_hull_meV_per_atom": 24}, "notes_on_the_results": {"notes": ["By their coarse meshes of k-points, the list's energies can be several meV off.", "Spins are parallel out to 3.98 Å, and opposed in all of the Mn–Mn pairs at 6.35 Å and in none at 7.11 Å. The spins form alternating (010) layers, 6.0 Å apart.", "This is the lowest state found from six collinear starts. The list's distances and energies, per Mn, are from rougher runs with fewer k-points, on the structure relaxed from parallel spins. With the two compared states relaxed and with the full k-points, this state lies 30 meV per Mn below parallel spins. The list leaves out further states, from +112 up."]}}